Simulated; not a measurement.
{"formula": "Ag5Cu3F12", "space_group": "P-62m", "property": "plasma frequency and Fermi velocity", "method": {"name": "r²SCAN+U (U = 3 eV on Cu)", "program": "The DFT code and BoltzTraP2 26.3.1", "known_error": "In our tests on 28 metals, its plasma frequencies missed the measured ones by 13% in the median and were mostly too high, most of all in the magnets Fe and FeSn, at 1.7 and 2.6 times the measured."}, "notes": ["BoltzTraP2 interpolated the bands from 210 irreducible k-points. The sums over the Fermi surface are at 300 K, without spin–orbit coupling. The plasma frequency is Drude's, unscreened. All electrons are taken to have one mean free path λ, which isn't calculated. Correlations that make electrons heavier are left out.", "These figures depend on the U, and this method can leave a real Mott insulator metallic.", "These are the figures of the magnetic order that is given, and can change much with that order.", "The remaining notes are on the crystal's structure and ground state.", "r²SCAN+U can choose the wrong magnetic order, or give one to a crystal that really has none."], "caution": "Some of these results are doubtful; see the notes after them.", "structure": {"cell": {"a": 9.577, "c": 3.255}, "sites": [["Ag", "2c", "1/3", "2/3", 0], ["Ag", "3f", 0.2682, 0, 0], ["Cu", "3g", 0.655, 0, 0.5], ["F", "3f", 0.5223, 0, 0], ["F", "3f", 0.8076, 0, 0], ["F", "6k", 0.226, 0.782, 0.5]], "relaxed_in": "r²SCAN+U (U = 3 eV on Cu)", "starting_structure": "a calculated one from the Alexandria database"}, "values": {"plasma_frequency_eV": 0.39, "rms_fermi_velocity_1e5_m_per_s": 0.55, "resistivity_times_mean_free_path_1e-16_ohm_m2": 192, "lowest_plasma_frequency_eV": 0.24, "highest_plasma_frequency_eV": 0.58, "resistivity_times_mean_free_path_along_best_axis_1e-16_ohm_m2": 92.3, "resistivity_times_mean_free_path_along_worst_axis_1e-16_ohm_m2": 416, "spin_polarisation_of_current_percent": -99}, "ground_state": {"method": "r²SCAN+U", "program": "dft", "energy_above_hull_meV_per_atom": 13, "magnetic_order": "ferromagnetic", "kind_of_order_is_decided_in_this_method": false}, "notes_on_the_results": {"notes": ["The plasma frequency is 0.24 eV in the ab plane and 0.58 along c, with a root mean square of 0.39.", "The resistivity times λ is 416 × 10⁻¹⁶ Ω m² in the ab plane and 92.3 along c, with a harmonic mean of 192.", "The mean plasma frequency is 0.02 eV for the majority spin and 0.39 eV for the minority spin, which add in squares. In these sums the two spins have 0.00 and 0.25 states per eV and atom. With one relaxation time, the current's spin polarisation is 99%, in favour of the minority spin.", "In this method it has few carriers, whose number rests on a slight overlap of the bands, so these figures are only rough.", "The remaining notes are on the crystal's structure and ground state.", "The magnetic order is undecided, since the lowest states are too close to rank with confidence.", "The crystal comes out as a metal with its U, which suits insulators: a U favours moments, and an order of charges or orbitals that would open a gap can be missed."]}, "run_times": {"this_property": ["r²SCAN+U single point with band energies, 5 runs (20 atoms, 540 k-points, spin-polarised): from 57 s (bands at 40 k-points) to 2.2 min (bands at 320 k-points) on 16 vCPUs (AMD EPYC), summing to 8.2 min.", "BoltzTraP2, band interpolation and Boltzmann transport, 3 runs (20 atoms, 20 bands): from 6 s (40 irreducible k-points) to 7 s (210 irreducible k-points) on 4 vCPUs (Intel Xeon), summing to 20 s.", "Together these used 2.2 vCPU-hours."]}}